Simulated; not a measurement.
{"formula": "BaCa2CuF8", "space_group": "P-1", "property": "altermagnetism and spin splitting", "method": {"name": "r²SCAN+U (U = 3 eV on Cu)", "program": "dft", "known_error": "Its classing of a given order agreed with a second analysis for all 137 antiferromagnets in our tests, so it is as sure as the calculated order and structure."}, "notes": ["These values belong to the calculated collinear order, which may well not be the real one, and another order would have others.", "The remaining notes are on the crystal's structure and ground state.", "In our tests on five chlorides and bromides, the gap in r²SCAN with a U was up to 1.5 eV too narrow. We have tested no fluoride, whose gap may be several eV too narrow.", "r²SCAN+U can choose the wrong magnetic order, or give one to a crystal that really has none."], "caution": "The crystal's structure or ground state is in some doubt; see the notes after the results.", "structure": {"cell": {"a": 4.297, "b": 5.472, "c": 7.67, "alpha": 89.72, "beta": 84.87, "gamma": 87.16}, "sites": [["Ba", "1a", 0, 0, 0], ["Ca", "2i", 0.4425, 0.5008, 0.2611], ["Cu", "1b", 0, 0, 0.5], ["F", "2i", 0.0629, 0.3603, 0.7601], ["F", "2i", 0.2002, 0.1313, 0.2987], ["F", "2i", 0.3233, 0.7394, 0.5095], ["F", "2i", 0.4962, 0.7299, 0.9993]], "relaxed_in": "r²SCAN+U (U = 3 eV on Cu)", "starting_structure": "a calculated one from the Alexandria database"}, "values": {"is_altermagnet": false, "largest_spin_moment_within_a_sphere_μB": 0.78}, "ground_state": {"method": "r²SCAN+U", "program": "dft", "energy_above_hull_meV_per_atom": 89, "magnetic_order": "antiferromagnetic", "kind_of_order_is_decided_in_this_method": false}, "notes_on_the_results": {"notes": ["In the calculated order, spins are parallel out to 4.30 Å, and opposed in all of the Cu–Cu pairs at 5.47 Å and in all at 6.79 Å. The real crystal's pattern can be another.", "It isn't an altermagnet, since a translation takes one spin's atoms to the other's, which makes the two spins' bands the same at every k-point. None of the orders that were searched is one.", "The remaining notes are on the crystal's structure and ground state.", "The magnetic order is undecided, since the lowest states are too close to rank with confidence.", "The gap depends on the order: in r²SCAN+U and on the same k-points, another state, with a net moment of 1.0 μB per formula unit, has a gap that is 0.13 eV narrower."]}}